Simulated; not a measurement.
{"formula": "CsRbTiF6", "space_group": "P312", "property": "effective masses", "method": {"name": "r²SCAN without spin–orbit coupling or phonons, as the bare bands' conductivity masses, averaged over each edge's carriers at 300 K", "program": "The DFT code and BoltzTraP2 26.3.1"}, "notes": ["A carrier's mass is the harmonic mean over directions.", "The distance to the next band is the least at one k-point, among the states within 0.1 eV of the edge.", "A density-of-states mass gives the effective density of states at 300 K, and can lie under the conductivity mass where a band isn't parabolic.", "Values are capped at 50 mₑ. A heavier mass is only rough, and the interpolation's noise can make it far too light.", "The remaining notes are on the crystal's structure and ground state.", "The gap of a halide in r²SCAN is typically 25 to 35% too narrow, by our tests."], "caution": "Some of these results are doubtful; see the notes after them.", "structure": {"cell": {"a": 6.476, "c": 5.577}, "sites": [["Cs", "1a", 0, 0, 0], ["Rb", "1d", "1/3", "2/3", 0.5], ["Ti", "1f", "2/3", "1/3", 0.5], ["F", "6l", 0.4275, 0.0956, 0.6917]], "relaxed_in": "r²SCAN", "starting_structure": "a calculated one from the Alexandria database"}, "values": {"electron_mass_mₑ": "over 50", "electron_masses_by_direction_mₑ": {"in the ab plane": "over 50", "along c": "over 50"}, "electron_density_of_states_mass_mₑ": 41, "effective_density_of_conduction_states_at_300_K_per_cm3": 6.6e+21, "conduction_bottom_at": "Γ", "distance_to_the_next_conduction_band_eV": 0.0, "hole_mass_mₑ": "over 50", "hole_masses_by_direction_mₑ": {"in the ab plane": "over 50", "along c": 49}, "hole_density_of_states_mass_mₑ": 19, "effective_density_of_valence_states_at_300_K_per_cm3": 2.2e+21, "valence_top_at": "Γ", "distance_to_the_next_valence_band_eV": 0.0}, "ground_state": {"method": "r²SCAN", "program": "dft", "energy_above_hull_meV_per_atom": 62, "magnetic_order": "none"}, "notes_on_the_results": {"notes": ["Electrons, whose edge lies at Γ: 240 mₑ in the ab plane and 110 along c, with a harmonic mean of 170. Their density-of-states mass, with all bands and valleys, is 41.1 mₑ. At the edge's own wavevector, the next band lies 0.06 eV higher. Among the states within 0.1 eV of the edge, that vertical distance falls to zero.", "Holes, whose edge lies at Γ: 55 mₑ in the ab plane and 49.0 along c, with a harmonic mean of 53. Their density-of-states mass, with all bands and valleys, is 19.4 mₑ. At the edge's own wavevector, the next band lies 0.07 eV lower. Among the states within 0.1 eV of the edge, that vertical distance falls to zero.", "A check of the slopes at some points suggests that the interpolation makes the electrons about 12% too heavy.", "A check of the slopes at some points suggests that the interpolation makes the holes about 13% too heavy."], "on_the_method": {"known_error": "We have no test on bands as narrow as its electrons' and holes', whose masses depend strongly on the functional, and whose real carriers often hop as small polarons."}}, "run_times": {"this_property": ["r²SCAN single point with band energies, 2 runs (9 atoms, 4×4×4 k-mesh): 13 s (bands at 44 k-points) and 19 s (bands at 27 k-points) on 4 vCPUs (Intel Xeon).", "r²SCAN single point with band energies, 2 runs (9 atoms, 4×4×4 k-mesh, bands at 320 k-points): 19 to 23 s each on 16 vCPUs (Intel Xeon).", "BoltzTraP2, band interpolation and Boltzmann transport (9 atoms, 10 bands, 47 irreducible k-points): 7 s on 4 vCPUs (AMD EPYC).", "Together these used 14 vCPU-minutes."]}}